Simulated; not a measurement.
{"formula": "Ba8PdAgAu2", "space_group": "P2/m", "property": "plasma frequency and Fermi velocity", "method": {"name": "r²SCAN", "program": "The DFT code and BoltzTraP2 26.3.1", "known_error": "In our tests on 28 metals, its plasma frequencies missed the measured ones by 13% in the median and were mostly too high, most of all in the magnets Fe and FeSn, at 1.7 and 2.6 times the measured."}, "notes": ["BoltzTraP2 interpolated the bands from 2030 irreducible k-points. The sums over the Fermi surface are at 300 K, without spin–orbit coupling. The plasma frequency is Drude's, unscreened. All electrons are taken to have one mean free path λ, which isn't calculated. Correlations that make electrons heavier are left out."], "values": {"plasma_frequency_eV": 2.0, "rms_fermi_velocity_1e5_m_per_s": 3.07, "resistivity_times_mean_free_path_1e-16_ohm_m2": 41.1, "lowest_plasma_frequency_eV": 1.76, "highest_plasma_frequency_eV": 2.18, "resistivity_times_mean_free_path_along_best_axis_1e-16_ohm_m2": 34.4, "resistivity_times_mean_free_path_along_worst_axis_1e-16_ohm_m2": 54.5}, "structure": {"cell": {"a": 7.694, "b": 9.67, "c": 7.869, "beta": 90.09}, "sites": [["Ba", "2m", 0.2725, 0, 0.6874], ["Ba", "2n", 0.2829, 0.5, 0.6749], ["Ba", "4o", 0.2194, 0.2383, 0.1802], ["Pd", "1a", 0, 0, 0], ["Ag", "1b", 0, 0.5, 0], ["Au", "2l", 0.5, 0.2465, 0.5]], "relaxed_in": "r²SCAN", "starting_structure": "a calculated one from the Alexandria database"}, "ground_state": {"method": "r²SCAN", "program": "dft", "energy_above_hull_meV_per_atom": 14, "magnetic_order": "none"}, "notes_on_the_results": {"notes": ["The plasma frequency is 2.18 eV at 8° from the normal to the bc plane, 2.04 at 8° from c and 1.76 along b, with a root mean square of 2.00. On their own k-mesh, these sums have 0.79 states per eV and atom at the Fermi level.", "The resistivity times λ is 34.4 × 10⁻¹⁶ Ω m² at 7° from the normal to the bc plane, 39.2 at 7° from c and 54.5 along b, with a harmonic mean of 41.1."]}, "run_times": {"this_property": ["r²SCAN single point with band energies, 10 runs (12 atoms, 72 k-points): from 17 s (bands at 40 k-points) to 89 s (bands at 1,015 k-points) on 16 vCPUs (AMD EPYC), summing to 8.4 min.", "BoltzTraP2, band interpolation and Boltzmann transport, 5 runs (12 atoms, 7 bands): from 2 s (40 irreducible k-points) to 18 s (2,030 irreducible k-points) on 4 vCPUs (AMD EPYC), summing to 29 s.", "Together these used 2.3 vCPU-hours."]}}